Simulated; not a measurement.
{"formula": "MgInF3", "space_group": "C2/m", "property": "Seebeck coefficient against doping and temperature", "of": {"carriers": "electrons"}, "method": {"name": "Boltzmann equation at a constant relaxation time, on HSE06's bands with spin–orbit coupling, as our own script fitted them to its levels and r²SCAN's", "program": "The DFT code and BoltzTraP2 26.3.1", "known_error": "In our only tests with gaps over 1 eV in r²SCAN, on three oxides and TiCoSb, whose gaps reach 2.2 eV, it fell short of all 14 measured coefficients, typically by a third. Our checks add no k-points between the lines that a note describes, so a value can occasionally be off by several times what they show, above all where many bands cross near an edge, as in a supercell."}, "notes": ["Each mass is that of one parabolic band with as many electrons and the same conductivity or Seebeck coefficient.", "While one sign of carrier conducts, the coefficient depends on how the relaxation time changes with energy, and not on its length. The second set of values has scattering in proportion to the density of states, which in doped crystals missed measurements by more, nearly always falling short, and sometimes had the wrong sign.", "The highest power factor is sought among the dopings of 10¹⁷ to 10²¹ per cm³ that give the coefficient the carriers' own sign, and leave the Fermi level within 0.5 eV of the gap.", "Doping only moves the Fermi level in the static crystal's bands, which is crude at 10²¹ per cm³. Phonon drag and polarons are left out, and whether the crystal can be so doped or so heated isn't calculated.", "The remaining notes are on the crystal's structure and ground state.", "The gap of a halide in r²SCAN+rVV10 is typically 25 to 35% too narrow, by our tests."], "caution": "Some of these results are doubtful; see the notes after them.", "values": {"net_doping_per_cm3": [1e+18, 1e+19, 1e+20, 1e+21], "seebeck_coefficient_microvolt_per_K": {"300 K": [-576, -379, -195, null], "600 K": [-674, -476, -282, -108], "900 K": [-723, -524, -328, -141]}, "seebeck_coefficient_with_scattering_by_density_of_states_microvolt_per_K": {"300 K": [-514, -317, -137, null], "600 K": [-614, -416, -225, null], "900 K": [-676, -478, -284, -121]}, "seebeck_coefficient_by_axis_microvolt_per_K": {"best conducting": {"300 K": [-581, -384, -200, -70], "600 K": [-681, -483, -288, -112], "900 K": [-729, -531, -334, -146]}, "second": {"300 K": [-560, -363, null, null], "600 K": [null, null, null, null], "900 K": [null, null, null, null]}, "third": {"300 K": [-546, -349, null, null], "600 K": [null, null, null, null], "900 K": [null, null, null, null]}}, "conductivity_over_relaxation_time_1e18_per_ohm_m_s": {"300 K": [0.041, 0.4, 4.0, null], "600 K": [0.037, 0.37, 3.7, null], "900 K": [null, null, null, null]}, "conductivity_over_relaxation_time_by_axis_1e18_per_ohm_m_s": {"best conducting": {"300 K": [0.098, 0.98, 9.8, 94], "600 K": [0.095, 0.95, 9.4, 88], "900 K": [0.089, 0.89, 8.8, 83]}, "second": {"300 K": [0.016, 0.16, 1.5, null], "600 K": [null, null, null, null], "900 K": [null, null, null, null]}, "third": {"300 K": [0.0077, 0.076, 0.69, null], "600 K": [null, null, null, null], "900 K": [null, null, null, null]}}, "fermi_level_above_the_conduction_band_bottom_eV": {"300 K": [-0.11, -0.04, 0.03, 0.17], "600 K": [-0.27, -0.15, -0.03, 0.15], "900 K": [-0.46, -0.28, -0.1, 0.13]}, "conductivity_mass_in_electron_masses": {"300 K": [0.69, 0.7, 0.71, null], "600 K": [0.76, 0.76, 0.77, null], "900 K": [null, null, null, null]}, "seebeck_mass_in_electron_masses": {"300 K": [1.9, 1.9, 2.0, null], "600 K": [2.0, 2.0, 2.0, 2.0], "900 K": [2.0, 2.0, 2.0, 1.9]}, "highest_power_factor_over_relaxation_time_1e10_W_per_m_K2_s": {"300 K": null, "600 K": null, "900 K": null}, "doping_at_that_power_factor_per_cm3": {"300 K": null, "600 K": null, "900 K": null}, "seebeck_coefficient_at_that_power_factor_microvolt_per_K": {"300 K": null, "600 K": null, "900 K": null}, "gap_of_these_bands_eV": 2.87}, "structure": {"cell": {"a": 9.688, "b": 3.886, "c": 8.736, "beta": 105.75}, "sites": [["Mg", "4i", 0.1296, 0, 0.4344], ["In", "4i", 0.3538, 0, 0.15], ["F", "4i", 0.0815, 0, 0.6466], ["F", "4i", 0.1574, 0, 0.2267], ["F", "4i", 0.3429, 0, 0.5394]], "relaxed_in": "r²SCAN+rVV10", "starting_structure": "a calculated one from the Alexandria database"}, "ground_state": {"method": "r²SCAN+rVV10", "program": "dft", "energy_above_hull_meV_per_atom": 94, "magnetic_order": "none"}, "notes_on_the_results": {"notes": ["The bands are r²SCAN's, corrected by a fit to HSE06's own levels at 57 k-points. Near the edges the fit misses a point that is left out of it by about 1 meV, on average.", "The bands have a gap of 2.87 eV, against a gap of 2.48 eV in r²SCAN with spin–orbit coupling.", "Within 0.3 eV of their bottom, the conduction bands have minima at a point near k = (0, 0.57, 0) (2 valleys). Here k is in the reciprocal axes of the conventional cell. Valleys with a barrier of under 15 meV between them count as one. Where two bands cross, the interpolation can make the crossing look like a valley.", "The sums count the calculated bands' states within 1.2 eV of the band edges, with BoltzTraP2's limit on the Fermi function's argument (fd._FD_XMAX) set to 60. For the second set, our script finds the mean squared velocity at each energy in bins of 0.005 meV, on up to eight randomly shifted k-meshes.", "BoltzTraP2 interpolated the bands from 4,430 k-points that symmetry leaves distinct, and misses further points near the edges by about 1 meV. The crystal's lattice planes lie up to 8.4 Å apart, so each k-point near a band edge was put on a line of 16 across the zone, at right angles to those planes. As a check, the sums were repeated with lines of half as many, and with a Fourier series that is smoother from one line to the next, each time with other random shifts. That changes the given tables of Seebeck coefficients and conductivities by 5% or less, with a coefficient's size taken as at least 86 μV/K and at most 500. Any that it changes by over 5%, or doesn't give, is null, as is an axis's coefficient wherever its conductivity is. So is any mass or power factor that rests on one, or itself changes by over 10%, or whose best doping isn't settled.", "The values without an axis are for grains of all orientations side by side. In so low a symmetry the axes are the conductivity's principal ones, which are found anew at each doping and temperature. It can conduct under 5% as well along the third as it does at best, so the coefficient there is of little use."]}, "run_times": {"this_property": ["r²SCAN single point, 2 runs (10 atoms): 9 s (60 k-points) and 18 s (240 k-points) on 4 vCPUs (AMD EPYC).", "r²SCAN single point with band energies, 3 runs (10 atoms, 60 k-points): from 7 s (bands at 30 k-points) to 18 s (bands at 114 k-points) on 4 vCPUs (AMD EPYC), summing to 36 s.", "r²SCAN+SOC single point with band energies, 8 runs (10 atoms, 60 k-points): from 9 s (bands at 6 k-points) to 37 s (bands at 146 k-points) on 16 vCPUs, summing to 2.5 min.", "Gaussian-process model of a hybrid's correction to the bands, 3 runs: 1 to 2 s each on 4 vCPUs (AMD EPYC), summing to 5 s.", "HSE06+SOC single point with band energies, 2 runs (10 atoms, 24 k-points, light settings): 1.7 min (bands at 20 k-points) and 2.1 min (bands at 26 k-points) on 16 vCPUs (Intel Xeon).", "r²SCAN+SOC single point with band energies, 24 runs (10 atoms, 60 k-points): from 16 s (bands at 161 k-points) to 40 s (bands at 160 k-points) on 16 vCPUs (Intel Xeon), summing to 11 min.", "BoltzTraP2, band interpolation and Boltzmann transport, 3 runs (10 atoms, 4 bands): from 29 s (2,222 irreducible k-points) to 3.4 min (4,430 irreducible k-points) on 4 vCPUs (AMD EPYC), summing to 5.3 min.", "BoltzTraP2, band interpolation and search for valleys (10 atoms, 4 bands, 582 irreducible k-points): 6 s on 4 vCPUs (AMD EPYC).", "Together these used 5.1 vCPU-hours."]}}